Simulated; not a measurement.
{"step": "CHCHCHCHCCH2C* + O* → CHCCHCHCCH2C* + OH*", "face": "Ir(100)", "about": "Part of a network of reactions for the thermal atomic layer deposition of Ir on itself. The slab was cut from the crystal at rev-vdW-DF2's lattice (a = 3.859 Å), and is 7.7 Å thick, with its lowest 60% of atoms held. In rev-vdW-DF2 its surface energy is 22% above that of the lowest face that was tried, (111). In rev-vdW-DF2's tests of this slab with Cl, CO and an adatom, a finer k-mesh than the energies' moved an energy of adsorption by up to 0.009 eV (0.5%), a wider cell (where the site was the same) by 0.02 eV (0.9%), and more held layers by 0.06 eV (3.3%), where the percentages are of those energies' mean size. This face is as it was cut. A real clean Ir(100) takes on a denser, nearly hexagonal top layer, which many adsorbates undo, and which wasn't calculated.", "method": "Plane-wave PAW DFT in our DFT code. rev-vdW-DF2 made the structures and vibrations, from starts that learned potentials proposed, and r²SCAN+rVV10, optB88-vdW and RPBE are single points on those structures. optB88-vdW is close kin to rev-vdW-DF2, so their agreement shows little, and RPBE has no dispersion, so it binds large fragments too weakly. A star marks what is adsorbed. Each fragment is alone in its cell on a clean face, where a film that grows is crowded and rough. Energies are electronic, with no zero-point energy unless they say so. The slab is Ir80, with its lowest 48 atoms held, in a cell of 1.19 nm² by 25 Å, with a dipole correction. Its k-mesh is 2×2 shifted for structures and 3×3 shifted for energies, which are extrapolated from a Gaussian smearing of 0.2 eV. Each energy had a search for lower electronic states. rev-vdW-DF2's also tested for a magnet, and the other methods have spin only where it found one. Wavenumbers are with the slab held still, so by the reduced mass the stretch of a bond to one of its atoms is too low, by up to about half where that atom is much the lighter. Reactants and products are each at their lowest found, and apart, from runs that aren't among those timed here. Atoms count as bonded within 1.22 times the sum of their covalent radii plus 0.1 Å, and hollows of different stacking aren't told apart.", "search": "The learned potential PET-MAD began 18 scans and 40 guesses with the bonds half made, and refined the lowest, which it also tried at 24 other places. Another learned potential climbed from 32 copies of the lowest tops. DFT tried 4 of the lowest paths, and a lower one may exist. Moves between sites and conformers are taken to be faster than the step. One calculator jumped between all these structures, which is the likely cause of any warning on its trajectory's energy.", "known_errors": ["Against 15 barriers of small molecules on Ru, Rh, Ir and NiAl, derived from measurements (three are those of functionals that match molecular beams, one of them RPBE), the mean absolute error was 0.41 eV (46% of the mean size) in rev-vdW-DF2, 0.50 (55%) in r²SCAN+rVV10, 0.35 (39%) in optB88-vdW and 0.16 (18%) in RPBE. On average rev-vdW-DF2 put the 7 from the gas 0.56 eV (77%) too low, the 5 splittings on the surface 0.29 eV (31%) too low and the 3 recombinations 0.28 eV (22%) too high. In rev-vdW-DF2, 29 differences between them of over 0.2 eV (0.87 on average) were 58% off, and 86% had the right sign. So rev-vdW-DF2 missed our pass mark (0.2 eV and 25%, with differences under 50% off and 85% right in sign). RPBE met it. Trends between faces are barely tested. No measured case had a halogen, a precursor or a large ligand, or was on Mo or a silicide.", "A random 162 steps were searched again on PET-MAD alone, about three times as hard and from another seed. In rev-vdW-DF2 its top was over 0.1 eV lower (about 14% of a typical barrier) in 24, and that much higher in 11. Only 10 of the lower ones were converged saddles that lead to the products, and those were at most 0.5 eV lower.", "As a test of the program alone, VASP made r²SCAN+rVV10 single points on the same structures for 1099 steps of smaller fragments without spin. Its barriers differed from our DFT code's by a mean 0.004 eV (0.6% of their mean size), and by at most 0.03."], "outcome": "The top is a saddle that was converged on DFT's forces, with a negative curvature along its mode. DFT relaxations from its two sides gave the structures before and after it. Those could stop at 0.05 eV/Å, so either may be a shelf and no true minimum.", "top_above_the_reactants_eV": {"rev-vdW-DF2": 1.39, "r²SCAN+rVV10": 1.52, "optB88-vdW": 1.32, "RPBE": 1.37, "range": "0.20 eV, 14% of their mean size (0.20 eV without RPBE)"}, "reaction_energy_eV": {"rev-vdW-DF2": -0.7, "r²SCAN+rVV10": -0.72, "optB88-vdW": -0.73, "RPBE": -0.78, "range": "0.08 eV, 11% of their mean size (0.03 eV without RPBE)", "signs": "agree"}, "rates": {"about": "By transition-state theory, at kT/h over the highest in free energy of the top and the two sides, with no tunnelling, diffusion or count of equivalent paths. Where two fragments meet, a constant is per site, and is to be multiplied by both coverages. The adsorbate's atoms vibrate harmonically on a rigid slab, with imaginary modes and those under 50 cm⁻¹ raised to that, which understates the entropy of what is loosely bound.", "°C": [200, 300, 400], "forward": {"rev-vdW-DF2_zero_point_change_to_the_top_eV": -0.06, "rev-vdW-DF2_prefactor_over_the_top_at_300_°C_per_s": "1.3e+13", "log10_rate_constant_per_s": {"rev-vdW-DF2": [-1.2, 1.4, 3.2], "r²SCAN+rVV10": [-2.5, 0.3, 2.2], "optB88-vdW": [-0.4, 2.0, 3.7], "RPBE": [-0.9, 1.6, 3.3], "range": [2.1, 1.7, 1.5], "range_without_RPBE": [2.1, 1.7, 1.5]}}, "backward": {"rev-vdW-DF2_zero_point_change_to_the_top_eV": -0.16, "rev-vdW-DF2_prefactor_over_the_top_at_300_°C_per_s": "1.5e+13", "log10_rate_constant_per_s": {"rev-vdW-DF2": [-7.5, -3.9, -1.3], "r²SCAN+rVV10": [-9.0, -5.1, -2.3], "optB88-vdW": [-7.1, -3.5, -1.0], "RPBE": [-8.1, -4.3, -1.7], "range": [1.9, 1.6, 1.3], "range_without_RPBE": [1.9, 1.6, 1.3]}}}, "in_rev-vdW-DF2": {"apart": {"CHCHCHCHCCH2C*": "C to 2 Ir (×4); C to 1 Ir (×2); H to 1 Ir", "O*": "O to 2 Ir", "CHCCHCHCCH2C*": "C to 2 Ir (×4); C to 1 Ir (×2)", "OH*": "O to 2 Ir"}, "along_the_path": {"before": {"eV_against_the_top_on_the_structures_mesh": -1.32, "parting_C10–H11_Å": 1.09, "forming_H11–O14_Å": 2.71, "bonded": "C to 2 Ir (×3); C to 1 Ir (×3); O to 2 Ir"}, "top": {"eV_against_the_top_on_the_structures_mesh": 0.0, "parting_C10–H11_Å": 1.37, "forming_H11–O14_Å": 1.22, "bonded": "C to 2 Ir (×3); C to 1 Ir (×3); O to 2 Ir"}, "after": {"eV_against_the_top_on_the_structures_mesh": -0.24, "parting_C10–H11_Å": 1.94, "forming_H11–O14_Å": 0.99, "bonded": "C to 2 Ir (×3); C to 1 Ir (×3); O to 2 Ir"}}, "at_the_top": {"bonds_to_the_slab_Å": {"C1–Ir(s)": [1.92, 1.93], "C5–Ir(s)": [2.09, 2.19], "C6–Ir(s)": [2.18], "C8–Ir(s)": [2.16], "C10–Ir(s)": [2.4, 2.49], "C12–Ir(s)": [1.93], "O14–Ir(s)": [2.02, 2.03]}, "own_bonds_Å": {"C1–C2": 1.48, "C2–C5": 1.54, "C5–C6": 1.45, "C6–C8": 1.48, "C8–C10": 1.43, "C10–H11": 1.37, "C10–C12": 1.37, "H11–O14": 1.22}, "bader_charge_e": -1.1, "bader_charges_e": {"C1": -0.28, "C2": 0.06, "C5": -0.23, "C6": -0.08, "C8": -0.04, "C10": -0.23, "C12": -0.17, "O14": -0.87}, "work_function_eV": {"clean": 5.81, "with_it": 4.75}, "d_band_centre_of_the_bonded_atoms_when_clean_eV": -2.02, "largest_move_of_a_slab_atom_Å": 0.17, "wavenumbers_cm-1": "1217i 129 146 193 234 314 322 372 382 402 429 463 499 510 527 552 581 647 670 737 829 850 895 946 950 983 1037 1086 1142 1182 1183 1220 1273 1329 1343 1411 1448 2916 2969 3003 3043 3090", "structure_Å": "C1 0.00 0.00 1.36; C2 -0.09 -0.94 2.50; H3 0.73 -0.83 3.22; H4 -1.06 -0.87 3.03; C5 0.00 -2.28 1.73; C6 1.10 -3.10 2.16; H7 1.79 -2.62 2.88; C8 1.21 -4.57 2.15; H9 2.07 -4.99 2.68; C10 0.03 -5.36 2.02; H11 0.08 -6.73 1.96; C12 -1.29 -5.01 1.94; H13 -2.03 -4.83 2.73; O14 0.03 -7.85 1.48; Ir(s) 1.42 0.30 0.10; Ir(s) -1.39 0.30 0.07; Ir(s) 1.49 -2.43 0.12; Ir(s) -1.36 -2.46 0.15; Ir(s) 1.43 -5.16 0.08; Ir(s) -1.43 -5.16 0.02; Ir(s) 1.47 -7.90 0.06; Ir(s) -1.44 -7.92 0.08"}}, "run_times": ["a search for a fragment's poses with the learned potential PET-MAD (93 atoms): 726 s on 16 vCPUs (Intel Xeon).", "a search for a step's saddles with the learned potential PET-MAD (94 atoms): 1,630 s on 16 vCPUs (Intel Xeon).", "rev-vdW-DF2 search for a saddle and its ends in our DFT code, with the learned potential PET-MAD choosing the steps, 2 runs (94 atoms): 505 to 2,343 s each on 16 vCPUs (AMD EPYC, Intel Xeon).", "rev-vdW-DF2 relaxation of a slab in our DFT code (80 atoms): 58 s on 16 vCPUs (Intel Xeon).", "rev-vdW-DF2 single point on a slab in our DFT code, with a search for lower electronic states, 3 runs (80 to 94 atoms): 29 to 710 s each on 16 vCPUs (AMD EPYC).", "r²SCAN+rVV10 single point on a slab in our DFT code, with a search for lower electronic states, 2 runs (80 to 94 atoms): 193 to 521 s each on 16 vCPUs (AMD EPYC, Intel Xeon).", "optB88-vdW single point on a slab in our DFT code, with a search for lower electronic states, 2 runs (80 to 94 atoms): 49 to 109 s each on 16 vCPUs (AMD EPYC, Intel Xeon).", "RPBE single point on a slab in our DFT code, with a search for lower electronic states, 2 runs (80 to 94 atoms): 56 to 72 s each on 16 vCPUs (AMD EPYC).", "searches for saddles and their ends with a learned potential, and not DFT (94 atoms): 10 s on one shared H100.", "rev-vdW-DF2 force constants of an adsorbate by finite differences in our DFT code, 3 runs (94 atoms): 568 to 1,809 s each on 16 vCPUs (AMD EPYC, Intel Xeon)."]}